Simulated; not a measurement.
{"formula": "NdAuIn", "space_group": "P-62m", "property": "optical response and colour of a metal", "method": {"name": "r²SCAN", "program": "our DFT code", "known_error": "In our tests on 21 metals, its reflectance near 633 nm missed the measured one by 4 percentage points in the median, but by 19 to 28 in copper, TiN and AuAl₂, and in an earlier test by 38 in VN."}, "notes": ["The spectrum is that of independent particles, without local fields or spin–orbit coupling. The free electrons' damping isn't calculated, but taken as 0.1 eV. The transitions between bands are smeared by 0.1 eV, and their lifetimes, which would smooth peaks and dips, are left out.", "A reflectance is a flat surface's at normal incidence, and the colour is that of its mirror reflection in daylight. They and ε are means over polarisations. The film is free-standing and has that mean ε, and the sunlight is AM1.5G. The sphere is far smaller than the wavelength, and a value for a range is a mean over photon energy. The dip is the lowest clear local minimum from 390 to 750 nm, and its place is only rough.", "r²SCAN puts the filled d bands of Au too high, so any transitions from them begin too low, in a true metal by some tenths of an eV. The 4f electrons of Nd are held in the core, so every transition from or to them is missing.", "The lowest plasmon is taken as the first energy at which ε₁ rises through zero with an ε₂ under 2, or under 5 if that zero is sharp. The strongest peak of energy loss can lie far higher. Over 8 eV ε₁ often grazes zero, so the plasmon can be many eV wide, and another zero could have counted. Its energy hasn't been tested against measurement.", "The remaining notes are on the crystal's structure and ground state.", "Nd is calculated as trivalent, with its 4f electrons held in the core, so their moment and levels are left out. Its PAW file is pslibrary's, regenerated with an added f projector that was set by agreement with VASP.", "The ground state's values with spin–orbit coupling are our DFT code's without it, plus the changes that VASP finds in r²SCAN, since our DFT code can't add it with our PAW files that hold 4f electrons in the core."], "caution": "The crystal's structure or ground state is in some doubt; see the notes after the results.", "values": {"unscreened_plasma_energy_of_free_electrons_eV": 3.16, "least_unscreened_plasma_energy_over_polarisations_eV": 2.1, "polarisation_of_plasmon_and_onset": "along c", "lowest_plasmon_eV": 12.35, "interband_onset_eV": null, "reflectance_percent": {"450 nm": 51, "550 nm": 51, "633 nm": 56, "650 nm": 55}, "permittivity_at_633_nm": {"ε1": 2.3, "ε2": 24}, "dip_in_reflectance": {"wavelength_nm": 520, "reflectance_percent": 50}, "interband_ε2": {"0.5 eV": 12, "0.75 eV": 34, "1 eV": 36, "1.25 eV": 39, "1.5 eV": 31, "2 eV": 24, "3 eV": 18, "5 eV": 6.5}, "colour_CIELAB": {"L*": 78, "a*": 5, "b*": 1, "C*": 5}, "sunlight_absorbed_by_an_opaque_piece_percent": 43, "daylight_through_a_10_nm_film_percent": 23, "width_of_hyperbolic_range_eV": 0.16, "absorption_of_a_small_sphere_in_water_um2_per_um3": {"400 to 700 nm": 14, "700 to 1350 nm": 4.4}, "mean_interband_ε2_from_800_to_2500_nm": 32}, "structure": {"cell": {"a": 7.803, "c": 4.15}, "sites": [["Nd", "3f", 0.4094, 0, 0], ["Au", "1a", 0, 0, 0], ["Au", "2d", "1/3", "2/3", 0.5], ["In", "3g", 0.7478, 0, 0.5]], "relaxed_in": "r²SCAN", "starting_structure": "a measured one from the Crystallography Open Database"}, "ground_state": {"method": "r²SCAN", "program": "our DFT code", "energy_above_hull_meV_per_atom": 0, "magnetic_order_without_4f_moments": "none"}, "notes_on_the_results": {"notes": ["The free electrons' plasma energy is 3.16 eV (2.1 across c and 4.6 along c). The plasmon is given for light polarised along c, where the crystal conducts best. That polarisation's ε₁ first rises through zero at 0.95 eV, but with an ε₂ of 27 that is too damped to count as a plasmon. The lowest zero that is sharp, or has little loss, is the plasmon at 12.35 eV.", "Up to 8 eV, the mean ε₂ of the transitions between bands has a local peak of 39 at 1.2 eV. For light polarised along c, the ε₂ of the transitions between bands is already over 1 at 0.3 eV, the lowest energy that is looked at, so no onset is given. A clear window, in which it stays under 1 just above the plasmon, is looked for only where the plasmon lies under 5 eV.", "At 633 nm, by axis, ε is 5.6 + 29i across c and −4.2 + 15i along c.", "The absorption of a small sphere of it in water has no strong, clear peak between 0.5 and 5 eV, but rises to 82 μm² per μm³ by 5 eV. The sphere's plasmon needs ε₁ near −3.5 and a small ε₂.", "From 0.44 eV to 0.60 eV the crystal is hyperbolic: ε₁ is negative for one polarisation and positive for another, and in both larger in size than ε₂. The loss matters least at 0.51 eV, where ε is 30 + 15i across c and −51 + 26i along c. Its lower end is set by the positive ε₁, and just beyond it ε is 18 + 20i across c. Its upper end is set by the negative ε₁, and just beyond it ε is −22 + 23i along c.", "The remaining notes are on the crystal's structure and ground state.", "Learned potentials relaxed some other structures of this formula and put them higher, and DFT didn't calculate them, so one may still be lower."]}, "run_times": {"this_property": ["Our DFT code, r²SCAN single point with independent-particle optics (9 atoms, 396 k-points, 77 empty bands): 49 min on 4 vCPUs (AMD EPYC)."]}}